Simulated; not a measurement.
{"formula": "Ag2SiTeS4", "space_group": "P1", "property": "orbital make-up of the electronic states", "method": {"name": "r²SCAN+rVV10, with Löwdin's projections of the states", "program": "our DFT code", "known_error": "In our tests on 61 crystals, our DFT code and VASP agreed within 0.05 eV on a centre and 1 point on a share nine times in ten, but another choice of orbitals often changes a share by 10 to 60% of itself, and typically moves a centre by 0.1 eV, or by 0.3 for an early metal's d and 0.7 for a metal's p."}, "notes": ["Our DFT code projects the states on free atoms' orbitals, made orthogonal by Löwdin's method, and our own script averages over energy, so counts and shares are approximate.", "A shell's centre is the mean energy of the middle 80% of its filled states, over all its element's atoms, and its marks are the means around their 10% and 90% points. Its count includes its share of the bonds, so a formally empty shell has one too.", "Energies are from the valence-band top, and states are counted down to −12 eV, or −17 for Si 3p, Te 5s, Te 5p and S 3p. A shell may have gaps between its marks, so its centre is a mean and needn't be a level. Weight in a distant band can pull a mark far out, and the centre too.", "The shares of the highest filled and the lowest empty state are means over any states that are degenerate with them. Those within 0.3 eV can differ, since a flatter band nearby can outweigh that state.", "The rest of the states lies in shells that aren't named, such as most elements' outer s, or in no orbital, as between the atoms. Most metals' empty p shells aren't projected on, so their neighbours' counts and shares take in part of that weight.", "These states are calculated without spin–orbit coupling, which would split Te 5p.", "The remaining notes are on the crystal's structure and ground state.", "r²SCAN+rVV10 puts Cu's and Ag's filled d levels too high, so such a compound's gap is typically 0.6 to 1.1 eV too narrow, and can close."], "caution": "The crystal's structure or ground state is in some doubt; see the notes after the results.", "values": {"filled_shells": {"Ag 4d": {"electrons_per_atom": 9.8, "centre_eV": -3.28, "lower_mark_eV": -4.5, "upper_mark_eV": -1.7}, "Si 3p": {"electrons_per_atom": 2.2, "centre_eV": null, "lower_mark_eV": null, "upper_mark_eV": -2.6}, "Te 5s": {"electrons_per_atom": 1.9, "centre_eV": -10.96, "lower_mark_eV": -14.4, "upper_mark_eV": -4.2}, "Te 5p": {"electrons_per_atom": 3.6, "centre_eV": -3.33, "lower_mark_eV": -7.7, "upper_mark_eV": -0.3}, "S 3p": {"electrons_per_atom": 4.7, "centre_eV": -3.23, "lower_mark_eV": -6.2, "upper_mark_eV": -0.7}}, "shares_within_0.3_eV_of_the_valence_band_top_percent": {"S 3p": 47, "Te 5p": 29, "Ag 4d": 17, "Te 5s": 1, "Si 3p": 1, "the rest": 5}, "shares_within_0.3_eV_of_the_conduction_band_bottom_percent": {"Te 5p": 44, "S 3p": 29, "Si 3p": 3, "Ag 4d": 3, "Te 5s": 1, "the rest": 20}, "shares_of_the_highest_filled_state_percent": {"S 3p": 46, "Te 5p": 32, "Ag 4d": 16, "Si 3p": 1, "Te 5s": 1, "the rest": 4}, "shares_of_the_lowest_empty_state_percent": {"Te 5p": 44, "S 3p": 29, "Ag 4d": 3, "Si 3p": 2, "Te 5s": 1, "the rest": 21}}, "structure": {"cell": {"a": 5.889, "b": 6.099, "c": 6.339, "alpha": 107.43, "beta": 114.64, "gamma": 106.56}, "sites": [["Ag", "1a", 0, 0, 0], ["Ag", "1a", -0.0415, 0.314, 0.5721], ["Si", "1a", 0.3673, 0.8743, 0.6655], ["Te", "1a", 0.6121, 0.4493, 0.2135], ["S", "1a", 0.0026, -0.1126, 0.3839], ["S", "1a", 0.3082, 0.8227, 0.9568], ["S", "1a", 0.4356, 0.5498, 0.5313], ["S", "1a", 0.7343, 0.2305, 0.8412]], "relaxed_in": "r²SCAN+rVV10", "starting_structure": "a calculated one from the Alexandria database"}, "ground_state": {"method": "r²SCAN+rVV10", "program": "our DFT code", "energy_above_hull_meV_per_atom": 59, "magnetic_order": "none"}, "notes_on_the_results": {"notes": ["Part of Si 3p lies far down, among the s bands, which pull its lower mark down to −13.7 eV, and can pull its centre too, which comes out at −7.49 eV, so neither is given as a value.", "The remaining notes are on the crystal's structure and ground state.", "The crystal's relaxation moved far from the starting structure."]}, "run_times": {"this_property": ["Our DFT code, r²SCAN+rVV10 single point with density of states (8 atoms, 5×5×5 k-mesh, 11×11×11 k-mesh for the density of states): 48 s on 16 vCPUs (AMD EPYC)."]}}